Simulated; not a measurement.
{"formula": "DyBi2O4I", "space_group": "P4/mmm", "property": "point defect", "of": {"defect": "Pb on Bi's site"}, "method": {"name": "HSE06 supercell at one k-point, with the atoms held where r²SCAN left them after a search in PBEsol, and corrected for its size", "program": "VASP 6.6.1, with our DFT code for the band gap and the permittivities, and pydefect 0.10.1 for the correction", "known_error": "Only two deep acceptors' levels were checked, which were 0.06 and 0.13 eV deeper than measured; it binds localised holes less deeply than our study in r²SCAN, by up to 2 eV in the widest gaps."}, "notes": ["Charges from +1 to −1 were calculated, in a supercell of 64 atoms whose images lie 11.1 Å apart. There, at one mean-value k-point, away from Γ, VASP relaxed seven defect structures with PBEsol, and then, with r²SCAN, the best at each charge that the defect held. A relaxation stops, often at its first step in the second functional, once it is predicted to gain under 4 meV more in the first or 8 meV in the second, and that gain is counted. One that runs out of steps may have up to 50 meV left. The size correction (after Kumagai and Oba) uses a static permittivity of 18 to 29 by axis.", "Spin–orbit coupling is left out, and could move a level in the 6p shell of Pb by half an eV or more, though hardly one in its 6s shell.", "Only the nearest neighbours are listed, so longer bonds may be left out.", "The remaining notes are on the crystal's structure and ground state.", "Dy is calculated as trivalent, with its 4f electrons held in the core, so their moment and levels are left out. Its PAW file is pslibrary's, regenerated with an added f projector that was set by agreement with VASP.", "The gap in r²SCAN is typically 20 to 30% too narrow, by our tests.", "With spin–orbit coupling a gap in r²SCAN is usually too narrow, so it needn't be nearer the real one than the gap without.", "The ground state's values with spin–orbit coupling are our DFT code's without it, plus the changes that VASP finds in r²SCAN, since our DFT code can't add it with our PAW files that hold 4f electrons in the core."], "caution": "Some of these results are doubtful; see the notes after them.", "values": {"host_band_gap_eV": 2.17, "stable_charges": [0, -1], "further_charges_may_be_stable": true, "transition_levels": [{"charges": "0/-1", "above_valence_band_eV": null, "below_conduction_band_eV": null}]}, "structure": {"cell": {"a": 3.907, "c": 9.677}, "sites": [["Dy", "1a", 0, 0, 0], ["Bi", "2h", 0.5, 0.5, 0.2543], ["O", "4i", 0, 0.5, 0.1414], ["I", "1b", 0, 0, 0.5]], "relaxed_in": "r²SCAN", "starting_structure": "a measured one from the Crystallography Open Database"}, "ground_state": {"method": "r²SCAN", "program": "our DFT code", "energy_above_hull_meV_per_atom": 0, "magnetic_order_without_4f_moments": "none"}, "notes_on_the_results": {"notes": ["VASP then ran HSE06 on four of the defect's structures and on the perfect cell, with the atoms held. Those are the states that were stable in r²SCAN or might become so, and the hybrid hasn't tested any other charge. The valence-band top is the perfect cell's highest level, moved by r²SCAN's step from its k-point to the true top, and the gap of 2.2 eV is HSE06's by our DFT code. These values leave out spin–orbit coupling, which narrows the ground state's gap by 0.36 eV. The 4f electrons of Dy are held in the core, so any band edge, level or trapping that they would bring is left out.", "As the Fermi level rises through the gap, the defect's charge goes from 0 to −1. (0/−1) isn't settled: at a charge of 0, the study in r²SCAN, with self-interaction taken out, traps its hole, and the hybrid binds it less than that study does, and by under 0.6 eV if at all, on a structure from that study. Whatever that state's energy, the charges +1 and −1 cross 0.04 eV above the valence-band top and 2.13 eV below the conduction-band bottom, so the acceptor level is at least that deep. It isn't known whether the defect can turn positive.", "Counting from the valence-band top, the study from r²SCAN's energies, in the same gap, has (+1/0) unsettled at 0.08 eV; (0/−1) at 0.40 eV. That study's energy at a charge of 0 isn't plain r²SCAN's, whose self-interaction tends to spread a carrier. The trapped hole's energy is taken from its orbital, as calculated in the same structure without that carrier.", "At a charge of −1, it has 4 O at 2.38 Å, where Bi had 4 O at 2.24 Å.", "With self-interaction taken out, the study in r²SCAN traps a hole 0.40 eV from the valence-band top, at a charge of 0. Methods can differ by half an eV or more on such a carrier, even on one structure.", "These further numbers aren't settled. A state at a charge of 0 isn't counted, since a carrier is bound less than in r²SCAN with its self-interaction taken out. If it is counted, then by HSE06's own states, at +1, 0 and −1, (0/−1) lies 0.14 eV above the valence-band top.", "The remaining notes are on the crystal's structure and ground state.", "The ground state's band edges weren't searched for again with spin–orbit coupling, so its gap with that may be too wide."]}, "run_times": {"this_property": ["Our DFT code, r²SCAN single point, 2 runs (8 atoms): 6 s (64 k-points) and 8 s (256 k-points) on 4 vCPUs (AMD EPYC).", "Our DFT code, HSE06 single point with band energies (8 atoms, 64 k-points, bands at 1 k-point): 21 s on 16 vCPUs (AMD EPYC).", "Our DFT code, r²SCAN single point with band energies (8 atoms, 128 k-points, bands at 4 k-points): 7 s on 4 vCPUs (AMD EPYC).", "Our DFT code, r²SCAN DFPT Γ-point phonons, permittivity and Born charges with their ground state (8 atoms, 100 k-points, 400-point k-mesh for the field's response in a reduced basis, 864-point k-mesh for the sum of the electric susceptibility): 1.9 min on 16 vCPUs (AMD EPYC).", "pydefect, finite-size charge corrections, 13 runs: 2 to 4 s each on 4 vCPUs, summing to 31 s.", "Its runs, timed or not, include those on the perfect crystal, and the semilocal search for the defect's structures."]}}